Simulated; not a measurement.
{"formula": "WMo3Se4S4", "space_group": "P3m1", "property": "electric field gradients and quadrupole couplings", "method": {"name": "r²SCAN+rVV10", "program": "dft", "known_error": "In our tests on 74 crystals, 83 quadrupole couplings of various elements lay typically 10% from the measured ones, and within 25% four times in five, though small ones can be far off."}, "notes": ["The gradients are for atoms at rest. Vzz is the tensor's principal value of largest size. A coupling is the size of eQVzz/h, for the isotope's tabulated quadrupole moment Q (Stone, IAEA, INDC(NDS)-0833, 2021). A site's number counts its element's sites in the structure's order.", "Spin–orbit coupling is left out, which can move the gradients at and beside W. In our tests it moved some heavy elements' by next to nothing, and Bi's in Bi₂Se₃ by over half.", "We haven't compared a gradient at W with measurement, so the known error doesn't cover it.", "The remaining notes are on the crystal's structure and ground state.", "With spin–orbit coupling a gap in r²SCAN+rVV10 is usually too narrow, so it needn't be nearer the real one than the gap without."], "caution": "The crystal's structure or ground state is in some doubt; see the notes after the results.", "structure": {"cell": {"a": 3.236, "c": 25.564}, "sites": [["W", "1a", 0, 0, 0], ["Mo", "1a", 0, 0, 0.4912], ["Mo", "1b", "1/3", "2/3", 0.25], ["Mo", "1b", "1/3", "2/3", 0.7409], ["Se", "1a", 0, 0, 0.6751], ["Se", "1a", 0, 0, 0.8067], ["Se", "1b", "1/3", "2/3", 0.0661], ["Se", "1b", "1/3", "2/3", 0.9339], ["S", "1a", 0, 0, 0.1899], ["S", "1a", 0, 0, 0.3101], ["S", "1b", "1/3", "2/3", 0.4311], ["S", "1b", "1/3", "2/3", 0.5513]], "relaxed_in": "r²SCAN+rVV10", "starting_structure": "a calculated one from the Alexandria database"}, "values": {"sites": {"W": {"Vzz_1e21_V_per_m2": -15.1, "asymmetry": 0.0}, "Mo1": {"Vzz_1e21_V_per_m2": -8.48, "asymmetry": 0.0, "isotope": "95Mo", "quadrupole_coupling_size_MHz": 4.51, "highest_NQR_line_MHz": 1.35}, "Mo2": {"Vzz_1e21_V_per_m2": -8.48, "asymmetry": 0.0, "isotope": "95Mo", "quadrupole_coupling_size_MHz": 4.51, "highest_NQR_line_MHz": 1.35}, "Mo3": {"Vzz_1e21_V_per_m2": -5.99, "asymmetry": 0.0, "isotope": "95Mo", "quadrupole_coupling_size_MHz": 3.19, "highest_NQR_line_MHz": 0.956}, "Se1": {"Vzz_1e21_V_per_m2": -9.95, "asymmetry": 0.0}, "Se2": {"Vzz_1e21_V_per_m2": -9.93, "asymmetry": 0.0}, "Se3": {"Vzz_1e21_V_per_m2": -7.34, "asymmetry": 0.0}, "Se4": {"Vzz_1e21_V_per_m2": -7.26, "asymmetry": 0.0}, "S1": {"Vzz_1e21_V_per_m2": -5.79, "asymmetry": 0.0, "Vzz_axis": "along c", "isotope": "33S", "quadrupole_coupling_size_MHz": 9.72, "highest_NQR_line_MHz": 4.86}, "S2": {"Vzz_1e21_V_per_m2": -5.85, "asymmetry": 0.0, "Vzz_axis": "along c", "isotope": "33S", "quadrupole_coupling_size_MHz": 9.81, "highest_NQR_line_MHz": 4.91}, "S3": {"Vzz_1e21_V_per_m2": -5.85, "asymmetry": 0.0, "Vzz_axis": "along c", "isotope": "33S", "quadrupole_coupling_size_MHz": 9.81, "highest_NQR_line_MHz": 4.91}, "S4": {"Vzz_1e21_V_per_m2": -5.77, "asymmetry": 0.0, "Vzz_axis": "along c", "isotope": "33S", "quadrupole_coupling_size_MHz": 9.69, "highest_NQR_line_MHz": 4.84}}}, "ground_state": {"method": "r²SCAN+rVV10", "program": "dft", "energy_above_hull_meV_per_atom": 29, "magnetic_order": "none"}, "notes_on_the_results": {"notes": ["By Löwdin's projections, S1's p orbital along the axis of Vzz holds 1.55 electrons, and the two across it 1.39 each on average; S2's p orbital along the axis of Vzz holds 1.55 electrons, and the two across it 1.39 each on average; S3's p orbital along the axis of Vzz holds 1.55 electrons, and the two across it 1.39 each on average. These counts move charge from anions to cations, so they compare only between sites with like neighbours, and to about 0.03 electron. In our tests an imbalance of under 0.2 electron followed the gradient poorly.", "The remaining notes are on the crystal's structure and ground state.", "Another structure of this formula, one from the Materials Project in space group P3m1 too but with its atoms arranged differently, lies 15 meV per atom below the crystal.", "At its size, the gap in r²SCAN+rVV10 is typically 20 to 40% too narrow, by our tests, and can be under half the real one."]}, "run_times": {"this_property": ["r²SCAN+rVV10 single point with electric field gradients (12 atoms, 225 k-points): 21 s on 4 vCPUs (AMD EPYC).", "r²SCAN+rVV10 single point (12 atoms, 225 k-points): 43 s on 4 vCPUs (AMD EPYC).", "Together these used 4.3 vCPU-minutes."]}}